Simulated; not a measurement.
{"material": "amorphous SiO₂/largely crystalline HfO₂ with an oxide layer of 75% Al and 25% Sn", "family": "dipole layers between amorphous silica and largely crystalline hafnia", "design": {"dopant": "Sn", "codopant": "Al", "share": 75}, "added_cations_1e14_per_cm2": {"Al": 5.44, "Sn": 1.81}, "method": "Learned potentials made this structure. NEP89 quenched the two films, and PET-MAD relaxed them, and then, with every mass set to 25 u, melted the middle of the stack at 5000 K, held it at 3200 K for 4.5 ps, cooled it to 1400 K in 9 ps and then to 100 K, and relaxed it. r²SCAN at 500 eV (PAW, Γ point, dipole correction) then relaxed it for up to 12 steps, towards 0.12 eV/Å. Atoms tagged 0 stayed where the potentials put them, and those tagged 2 moved as one body. The undoped stacks' and crystalline oxides' values were calculated beforehand in the DFT code, with the same PAW files. A threshold shift is the vacuum step of a blank, which is the same stack with a layer of HfO₂, less this stack's.", "check_against_measurements": "This method missed its check: for six elements, differences between mean shifts were 0.32 V off, where 0.25 was allowed and predicting no change gives 0.44. That supports a large change's direction, and not its size. The other quantities are unchecked. Measured with Al alone, in other stacks: +40 mV for each 10¹⁴/cm² (Suarez-Segovia et al., IEEE Electron Device Letters), and +0.12 V for 0.56 nm of its oxide (Zheng et al., IEEE Transactions on Electron Devices, 2022). No measured shift was compared for Sn.", "limits": "There is no silicon channel, gate metal or fixed charge, and the layer was put at the interface by hand. The potentials have no explicit long-range electrostatics. PET-MAD's energies favour large dipoles more than r²SCAN's do, so it probably exaggerates differences between layers. The slab's free faces can set its gap. The melt's height is fixed by an assumed volume for each oxide, which the added thickness mostly repeats.", "note": "This is one small glass. Its step scatters from glass to glass by 0.6 to 1.2 V, depending on the layer, so only the mean of many is a prediction. A state's shares are as the DFT code divides it among the atoms, and another division would give other shares.", "zero_of_the_shifts": "The blank only adds HfO₂ to HfO₂, which should shift nothing, yet its vacuum step lies 0.26 ± 0.05 V from that of the stack with no layer, for an unknown cause. So the zero of these shifts is unsure by about that much, and those from the blank were mostly more negative than the measured ones. This layer's mean shift is negative from the blank and positive from the stack with no layer, so the calculation doesn't show which way it moves a threshold.", "threshold_shift_of_all_cells_V": {"mean": -0.05, "standard_error": 0.076, "cells": 117, "mean_from_the_stack_with_no_layer": 0.253}, "r2SCAN": {"vacuum_step_hafnia_less_silica_eV": -1.674, "slab_gap_eV": 2.823, "highest_filled_state_shares": {"Si": 0.0, "O": 0.95, "Hf": 0.03, "Al": 0.02, "Sn": 0.0}, "lowest_empty_state_shares": {"Si": 0.02, "O": 0.58, "Hf": 0.02, "Al": 0.02, "Sn": 0.35}, "threshold_shift_V": 0.069, "largest_force_left_eV_per_angstrom": 1.176, "dopants": {"Al": {"effective_coordination_number": 3.94, "oxygen_bond_angstrom": 1.77, "share_of_its_oxygens_on_Si": 0.61, "share_of_its_oxygens_on_Hf": 0.48}, "Sn": {"effective_coordination_number": 3.81, "oxygen_bond_angstrom": 1.958, "share_of_its_oxygens_on_Si": 0.43, "share_of_its_oxygens_on_Hf": 0.29}}, "Si_O_Si_bridges": 38, "oxygens_on_one_Si": 20, "O_O_bonds": 0}, "structure_from_the_learned_potentials": {"cell_angstrom": [10.5, 10.5, 29.0], "elements": "Si Si O O Si O O Si O Si Si Si O O O O Si Si O O O O Si O O O O O Si O Si O O O O O Si O Si O Si O O O O O O O O O Si O Si Si Si Si O Si O O O O O Si Si O O O O O O Si O Hf O Hf O O O O O O O O O Hf O Hf Hf O O O O O O Hf Hf O Hf Hf O O O O O O Hf Hf O Hf Hf Hf O O Hf O Hf O O Hf O Hf O O Hf Hf O Hf O O O O O O Hf O O O O Hf O Hf O O O O O Al O O O Al Sn O Al Al O O O Al O Sn O Al O", "tags": "011000010001101000101101010110100101011010111000000101110001111011010101222121111121211212211212111121122221112122212222222212112221112211221111111111111111111111111", "positions_angstrom": [[4.136, 7.156, 6.462], [10.041, 2.484, 16.433], [7.735, 2.767, 11.258], [8.192, 3.64, 8.781], [0.783, 10.255, 6.114], [3.46, 0.611, 9.146], [5.888, 6.121, 8.681], [3.874, 6.478, 11.76], [10.328, 5.417, 8.059], [1.398, 2.364, 6.608], [1.23, 7.497, 6.033], [3.91, 6.177, 14.767], [1.07, 2.748, 16.041], [1.045, 3.868, 6.184], [2.698, 2.777, 10.359], [9.166, 0.664, 8.979], [3.33, 0.616, 7.539], [4.938, 7.411, 9.078], [4.518, 6.263, 13.242], [4.761, 0.127, 7.0], [6.12, 0.878, 11.995], [0.092, 8.574, 11.48], [5.347, 4.935, 7.659], [9.191, 1.263, 15.597], [4.253, 4.158, 8.568], [0.224, 6.451, 12.948], [7.31, 9.97, 7.215], [1.071, 6.461, 10.202], [9.04, 8.287, 10.806], [4.71, 5.647, 6.343], [8.752, 3.591, 10.318], [0.608, 2.029, 7.989], [0.932, 1.259, 5.479], [1.094, 0.663, 10.219], [3.703, 7.352, 8.021], [3.697, 5.021, 11.073], [5.804, 9.42, 7.284], [5.652, 3.355, 12.838], [0.491, 8.968, 16.695], [8.168, 1.87, 6.834], [10.483, 1.498, 9.384], [9.794, 10.191, 6.711], [7.391, 5.572, 16.458], [5.294, 2.855, 10.394], [2.346, 6.45, 14.764], [0.265, 6.257, 5.59], [1.03, 7.616, 7.663], [5.348, 8.243, 6.215], [2.071, 10.156, 7.132], [5.714, 8.797, 8.787], [7.937, 3.423, 7.207], [10.128, 2.738, 10.314], [8.584, 0.428, 7.458], [2.628, 1.152, 10.408], [3.989, 3.742, 10.108], [0.981, 7.215, 11.651], [6.418, 3.913, 7.03], [10.377, 4.962, 6.497], [2.784, 7.264, 5.605], [4.638, 7.376, 10.658], [2.52, 7.349, 12.086], [9.101, 4.959, 11.029], [1.178, 7.514, 16.825], [0.256, 6.779, 8.828], [6.218, 2.427, 11.653], [8.091, 9.557, 10.737], [2.973, 2.084, 6.909], [9.456, 7.646, 9.341], [0.846, 8.879, 5.263], [8.342, 7.316, 11.881], [8.918, 4.305, 6.252], [8.646, 5.186, 15.466], [3.546, 0.294, 23.673], [10.166, 7.292, 22.209], [6.032, 2.043, 21.909], [8.39, 5.833, 19.606], [6.029, 5.542, 21.916], [5.547, 5.703, 18.221], [10.065, 0.405, 20.087], [7.506, 3.979, 19.28], [7.328, 2.052, 17.643], [9.796, 9.115, 17.761], [0.78, 9.04, 21.917], [9.734, 5.518, 18.326], [0.778, 5.543, 21.922], [0.842, 6.691, 18.594], [2.392, 0.544, 19.651], [2.253, 2.043, 23.301], [5.774, 9.038, 14.818], [8.794, 3.791, 23.678], [8.755, 2.048, 21.714], [3.708, 9.779, 14.914], [1.806, 8.197, 19.452], [3.508, 2.049, 21.717], [9.983, 1.986, 18.005], [10.165, 3.792, 22.206], [8.377, 2.05, 19.444], [6.228, 0.348, 15.346], [4.006, 1.908, 19.289], [0.874, 1.919, 19.576], [6.03, 9.041, 21.914], [6.438, 3.044, 15.522], [10.103, 3.405, 20.145], [3.506, 9.04, 21.721], [3.544, 3.792, 23.676], [8.752, 5.541, 21.721], [2.252, 5.541, 23.306], [3.423, 9.198, 19.675], [7.444, 7.599, 19.061], [8.799, 9.201, 19.514], [2.251, 9.041, 23.304], [3.016, 2.956, 16.55], [8.794, 0.295, 23.668], [8.793, 7.292, 23.679], [7.5, 9.04, 23.302], [9.87, 7.318, 20.113], [10.168, 0.292, 22.201], [6.353, 3.791, 23.727], [3.503, 5.541, 21.719], [7.502, 2.043, 23.298], [3.543, 7.291, 23.674], [4.918, 0.293, 22.203], [6.355, 0.294, 23.727], [1.103, 3.79, 23.733], [4.051, 5.485, 19.556], [7.5, 5.541, 23.304], [4.797, 7.217, 15.683], [6.521, 3.984, 17.399], [1.105, 0.293, 23.727], [1.103, 7.294, 23.737], [6.352, 7.293, 23.73], [4.628, 3.375, 17.725], [7.596, 0.22, 19.513], [2.269, 2.882, 18.554], [4.915, 3.792, 22.202], [8.754, 9.038, 21.719], [4.685, 3.68, 20.164], [7.008, 8.441, 16.303], [0.78, 2.044, 21.914], [4.915, 7.29, 22.203], [4.148, 4.605, 15.299], [5.898, 7.599, 17.585], [9.942, 6.092, 15.588], [4.596, 7.399, 20.024], [3.687, 2.229, 14.65], [4.856, 0.276, 20.066], [4.274, 8.982, 17.732], [0.679, 6.885, 14.738], [6.032, 8.851, 12.966], [0.081, 8.784, 15.055], [3.269, 0.526, 11.761], [7.095, 9.952, 12.101], [9.952, 10.471, 14.11], [8.268, 5.09, 13.909], [8.95, 5.836, 12.496], [5.122, 3.344, 14.415], [8.248, 10.184, 13.449], [1.09, 0.877, 13.729], [2.401, 5.512, 18.592], [3.328, 10.07, 16.653], [9.044, 3.708, 16.138], [3.022, 0.654, 13.65], [1.584, 10.131, 16.766], [7.293, 1.523, 15.934], [3.716, 1.172, 17.227]]}, "structure_after_r2SCAN": {"cell_angstrom": [10.5, 10.5, 29.0], "elements": "Si Si O O Si O O Si O Si Si Si O O O O Si Si O O O O Si O O O O O Si O Si O O O O O Si O Si O Si O O O O O O O O O Si O Si Si Si Si O Si O O O O O Si Si O O O O O O Si O Hf O Hf O O O O O O O O O Hf O Hf Hf O O O O O O Hf Hf O Hf Hf O O O O O O Hf Hf O Hf Hf Hf O O Hf O Hf O O Hf O Hf O O Hf Hf O Hf O O O O O O Hf O O O O Hf O Hf O O O O O Al O O O Al Sn O Al Al O O O Al O Sn O Al O", "tags": "011000010001101000101101010110100101011010111000000101110001111011010101222121111121211212211212111121122221112122212222222212112221112211221111111111111111111111111", "positions_angstrom": [[4.136, 7.156, 6.462], [10.354, 1.695, 16.129], [7.774, 2.69, 11.187], [8.192, 3.64, 8.781], [0.783, 10.255, 6.114], [3.46, 0.611, 9.146], [5.888, 6.121, 8.681], [3.965, 6.413, 11.769], [10.328, 5.417, 8.059], [1.398, 2.364, 6.608], [1.23, 7.497, 6.033], [4.128, 5.557, 14.618], [1.387, 2.041, 15.846], [1.045, 3.868, 6.184], [2.686, 2.764, 10.345], [9.166, 0.664, 8.979], [3.33, 0.616, 7.539], [4.938, 7.411, 9.078], [4.738, 6.181, 13.193], [4.761, 0.127, 7.0], [6.124, 0.919, 12.119], [0.108, 8.514, 11.664], [5.347, 4.935, 7.659], [9.52, 0.459, 15.432], [4.253, 4.158, 8.568], [0.37, 6.211, 12.861], [7.31, 9.97, 7.215], [1.124, 6.525, 10.19], [8.991, 8.169, 10.868], [4.71, 5.647, 6.343], [8.781, 3.555, 10.282], [0.608, 2.029, 7.989], [0.932, 1.259, 5.479], [1.098, 0.621, 10.222], [3.703, 7.352, 8.021], [3.709, 4.979, 11.077], [5.804, 9.42, 7.284], [5.759, 3.418, 12.769], [0.79, 8.4, 16.303], [8.168, 1.87, 6.834], [10.507, 1.471, 9.375], [9.794, 10.191, 6.711], [7.938, 4.857, 16.53], [5.292, 2.787, 10.348], [2.557, 5.476, 14.358], [0.265, 6.257, 5.59], [1.03, 7.616, 7.663], [5.348, 8.243, 6.215], [2.071, 10.156, 7.132], [5.714, 8.797, 8.787], [7.937, 3.423, 7.207], [10.162, 2.724, 10.295], [8.584, 0.428, 7.458], [2.635, 1.135, 10.402], [3.994, 3.702, 10.095], [1.08, 7.124, 11.681], [6.418, 3.913, 7.03], [10.377, 4.962, 6.497], [2.784, 7.264, 5.605], [4.628, 7.361, 10.652], [2.598, 7.284, 12.172], [9.109, 4.932, 10.984], [1.754, 7.078, 16.223], [0.256, 6.779, 8.828], [6.251, 2.431, 11.595], [8.102, 9.462, 10.8], [2.973, 2.084, 6.909], [9.468, 7.601, 9.42], [0.846, 8.879, 5.263], [8.464, 7.202, 12.03], [8.918, 4.305, 6.252], [9.14, 4.582, 15.465], [3.806, -0.551, 23.275], [10.426, 6.446, 21.812], [6.292, 1.197, 21.512], [8.731, 4.978, 19.202], [6.289, 4.696, 21.519], [5.746, 4.955, 17.809], [10.35, -0.47, 19.695], [7.756, 3.155, 18.951], [7.657, 1.282, 17.244], [10.209, 8.067, 17.44], [1.04, 8.195, 21.519], [10.175, 4.515, 18.082], [1.038, 4.697, 21.525], [1.087, 5.861, 17.81], [2.633, -0.327, 19.248], [2.513, 1.197, 22.904], [5.791, 8.371, 14.63], [9.054, 2.945, 23.28], [9.015, 1.202, 21.316], [3.759, 9.21, 14.689], [2.177, 7.0, 19.013], [3.768, 1.204, 21.32], [10.276, 1.224, 17.706], [10.425, 2.947, 21.809], [8.639, 1.214, 19.054], [6.305, -0.399, 15.29], [4.286, 1.104, 18.964], [1.144, 1.103, 19.232], [6.29, 8.196, 21.516], [6.781, 2.293, 15.152], [10.334, 2.552, 19.798], [3.766, 8.195, 21.323], [3.804, 2.946, 23.278], [9.012, 4.696, 21.323], [2.512, 4.695, 22.908], [3.587, 8.35, 19.308], [7.73, 6.772, 18.733], [9.087, 8.331, 19.159], [2.511, 8.195, 22.907], [3.218, 2.609, 16.424], [9.054, -0.551, 23.27], [9.053, 6.446, 23.282], [7.76, 8.195, 22.904], [10.155, 6.485, 19.684], [10.428, -0.553, 21.803], [6.613, 2.945, 23.33], [3.763, 4.696, 21.322], [7.762, 1.197, 22.9], [3.803, 6.446, 23.277], [5.178, -0.553, 21.805], [6.615, -0.552, 23.33], [1.363, 2.945, 23.336], [4.193, 4.633, 19.01], [7.76, 4.695, 22.907], [4.796, 6.604, 15.651], [6.833, 3.191, 17.066], [1.365, -0.552, 23.33], [1.363, 6.448, 23.339], [6.612, 6.447, 23.332], [4.956, 2.639, 17.469], [7.889, -0.637, 19.077], [2.59, 2.254, 18.523], [5.175, 2.946, 21.804], [9.014, 8.193, 21.322], [4.932, 2.933, 19.796], [7.1, 7.624, 15.969], [1.04, 1.198, 21.516], [5.175, 6.444, 21.806], [4.543, 4.049, 15.17], [6.074, 6.933, 17.402], [10.5, 5.452, 15.695], [4.838, 6.547, 19.572], [3.887, 1.758, 14.497], [5.097, -0.564, 19.709], [4.424, 8.442, 17.434], [1.08, 6.321, 14.592], [6.104, 8.711, 12.813], [0.228, 8.226, 14.728], [3.389, 0.495, 11.673], [7.076, 9.966, 12.136], [10.092, 9.806, 13.61], [8.677, 4.84, 13.947], [9.093, 5.67, 12.51], [5.368, 2.733, 14.234], [8.316, 10.334, 13.383], [1.175, 0.347, 13.41], [2.717, 4.614, 17.572], [3.459, 9.558, 16.428], [9.456, 2.983, 15.736], [3.125, 0.22, 13.556], [1.705, 9.675, 16.52], [7.616, 0.691, 15.495], [3.833, 0.65, 16.956]]}, "run_times": ["melt and quench of 2 cells with the learned potential PET-MAD, 64 runs (165 atoms): 2,051 to 6,573 s each on 4 vCPUs (AMD EPYC, Intel Xeon).", "r²SCAN relaxation, 127 runs (165 atoms): 98 to 1,062 s each on 16 vCPUs (AMD EPYC, Intel Xeon).", "HSE06 single point, 3 runs (165 atoms): 389 to 684 s each on 16 vCPUs (AMD EPYC)."]}